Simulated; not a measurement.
{"formula": "Tl3YSc2Te6", "space_group": "C2/m", "property": "orbital make-up of the electronic states", "method": {"name": "r²SCAN+rVV10, with Löwdin's projections of the states", "program": "our DFT code", "known_error": "In our tests on 61 crystals, our DFT code and VASP agreed within 0.05 eV on a centre and 1 point on a share nine times in ten, but another choice of orbitals often changes a share by 10 to 60% of itself, and typically moves a centre by 0.1 eV, or by 0.3 for an early metal's d and 0.7 for a metal's p."}, "notes": ["Our DFT code projects the states on free atoms' orbitals, made orthogonal by Löwdin's method, and our own script averages over energy, so counts and shares are approximate.", "A shell's centre is the mean energy of the middle 80% of its filled states, over all its element's atoms, and its marks are the means around their 10% and 90% points. Its count includes its share of the bonds, so a formally empty shell has one too.", "Energies are from the valence-band top, and states are counted down to −17 eV. A shell may have gaps between its marks, so its centre is a mean and needn't be a level. Weight in a distant band can pull a mark far out, and the centre too.", "The shares of the highest filled and the lowest empty state are means over any states that are degenerate with them. Those within 0.3 eV can differ, since a flatter band nearby can outweigh that state.", "The rest of the states lies in shells that aren't named, such as most elements' outer s, or in no orbital, as between the atoms. Most metals' empty p shells aren't projected on, so their neighbours' counts and shares take in part of that weight.", "The d shells of Y and Sc are wide enough to take in part of the neighbours' states, so their weight in the filled states can be too high.", "These states are calculated without spin–orbit coupling, which would split Te 5p and Tl 6p, and could mix or swap the make-up of the band edges.", "The remaining notes are on the crystal's structure and ground state.", "The ground state's two gaps alone don't show whether spin–orbit coupling has inverted the bands.", "With spin–orbit coupling a gap in r²SCAN+rVV10 is usually too narrow, unless the bands are inverted, so it needn't be nearer the real one than the gap without."], "caution": "The crystal's structure or ground state is in some doubt; see the notes after the results.", "structure": {"cell": {"a": 7.435, "b": 12.866, "c": 8.428, "beta": 107.08}, "sites": [["Tl", "2a", 0, 0, 0], ["Tl", "4g", 0, 0.3385, 0], ["Y", "2d", 0, 0.5, 0.5], ["Sc", "4h", 0, 0.1674, 0.5], ["Te", "4i", 0.2228, 0, 0.7053], ["Te", "8j", 0.2425, 0.3274, 0.7097]], "relaxed_in": "r²SCAN+rVV10", "starting_structure": "a calculated one from the Alexandria database"}, "values": {"filled_shells": {"Tl 6s": {"electrons_per_atom": 1.9, "centre_eV": -5.75, "lower_mark_eV": -7.1, "upper_mark_eV": -2.1}, "Tl 6p": {"electrons_per_atom": 1.0, "centre_eV": null, "lower_mark_eV": null, "upper_mark_eV": -2.4}, "Y 4d": {"electrons_per_atom": 1.9, "centre_eV": null, "lower_mark_eV": null, "upper_mark_eV": -1.9}, "Sc 3d": {"electrons_per_atom": 1.7, "centre_eV": -2.93, "lower_mark_eV": null, "upper_mark_eV": -1.9}, "Te 5s": {"electrons_per_atom": 1.7, "centre_eV": -11.56, "lower_mark_eV": -12.4, "upper_mark_eV": -10.1}, "Te 5p": {"electrons_per_atom": 4.6, "centre_eV": -3.04, "lower_mark_eV": -5.0, "upper_mark_eV": -1.7}}, "shares_within_0.3_eV_of_the_valence_band_top_percent": {"Te 5p": 72, "Tl 6s": 21, "Sc 3d": 2, "Tl 6p": 2, "Te 5s": 1, "the rest": 1}, "shares_within_0.3_eV_of_the_conduction_band_bottom_percent": {"Sc 3d": 67, "Y 4d": 16, "Te 5p": 6, "Tl 6p": 3, "Te 5s": 1, "the rest": 7}, "shares_of_the_highest_filled_state_percent": {"Te 5p": 76, "Tl 6s": 23, "the rest": 1}, "shares_of_the_lowest_empty_state_percent": {"Sc 3d": 67, "Y 4d": 20, "Te 5p": 4, "Tl 6p": 3, "the rest": 7}}, "ground_state": {"method": "r²SCAN+rVV10", "program": "our DFT code", "energy_above_hull_meV_per_atom": 5, "magnetic_order": "none"}, "notes_on_the_results": {"notes": ["Part of Tl 6p lies far down, among the s bands, which pull its lower mark down to −11.7 eV, and can pull its centre too, which comes out at −5.20 eV, so neither is given as a value.", "Part of Y 4d lies far down, among the s bands, which pull its lower mark down to −10.2 eV, and can pull its centre too, which comes out at −3.62 eV, so neither is given as a value.", "Part of Sc 3d lies far down, among the s bands, which pull its lower mark down to −7.4 eV, so that isn't given as a value.", "The remaining notes are on the crystal's structure and ground state.", "In r²SCAN+rVV10, a gap as narrow as this crystal's is often half the real one, or less."]}, "run_times": {"this_property": ["Our DFT code, r²SCAN+rVV10 single point with density of states (12 atoms, 100 k-points, 567-point k-mesh for the density of states): 81 s on 16 vCPUs (Intel Xeon)."]}}